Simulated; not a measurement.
{"formula": "K2AgVS4", "space_group": "Fddd", "property": "relaxed structure and ground state", "method": {"name": "r²SCAN", "program": "dft", "in_general": "The crystal is relaxed with density functional theory in a plane-wave PAW code, using r²SCAN, a meta-GGA functional, with spin. DFT starts from a learned potential's guess (PET-MAD or PET-OMat) where that lies near the starting structure, and from the starting structure too where the guess goes far. A few collinear magnetic orders are tried wherever a moment survives, and the relaxation keeps the starting symmetry unless such an order lowers it. All this is at 0 K, for perfectly ordered crystals, without zero-point energy, spin–orbit coupling, a Hubbard U or long-range dispersion forces."}, "structure": {"origin_choice": 2, "cell": {"a": 5.798, "b": 13.025, "c": 22.303}, "sites": [["K", "16g", 0.125, 0.125, 0.4437], ["Ag", "8a", 0.125, 0.125, 0.125], ["V", "8b", 0.125, 0.125, 0.625], ["S", "32h", 0.0778, 0.2748, 0.9322]], "relaxed_in": "r²SCAN", "starting_structure": "a measured one from the Crystallography Open Database", "before_relaxation": {"space_group": "Fddd", "origin_choice": 2, "cell": {"a": 5.807, "b": 12.939, "c": 22.296}, "sites": [["K", "16g", 0.125, 0.125, 0.4442], ["Ag", "8a", 0.125, 0.125, 0.125], ["V", "8b", 0.125, 0.125, 0.625], ["S", "32h", 0.0781, 0.2739, 0.9324]]}}, "values": {"volume_Å3_per_atom": 26.32, "density_g_per_cm3": 2.88, "formation_energy_eV_per_atom": -1.118, "cohesive_energy_eV_per_atom": 3.75, "band_gap_eV": 1.54, "least_direct_gap_eV": 1.63, "magnetic_order": "none"}, "measured": ["Measured at an unlisted temperature: a = 5.807 Å, b = 12.939 Å and c = 22.296 Å (Bensch and Dürichen, Chemische Berichte, 1996; COD 1509426). The relaxed volume is 0.5% larger. In the measured cell, the relaxed fractional coordinates put every atom within 0.02 Å of its measured place."], "notes_on_the_results": {"notes": ["Relaxed K₂AgVS₄: space group Fddd, 16 atoms in the primitive cell, 26.32 Å³ per atom, 2.88 g/cm³", "Neighbours: K has 8 S (4 at 3.28, 2 at 3.43 and 2 at 3.73 Å). Ag has 4 S at 2.51 Å and 2 V at 2.90 Å [AgS₄ tetrahedron, angles 93 to 119°]. V has 4 S at 2.17 Å and 2 Ag at 2.90 Å [VS₄ tetrahedron, angles 106 to 114°]. S has 1 V at 2.17 Å, 1 Ag at 2.51 Å (V–S–Ag 76°) and 4 K (2 at 3.28, 1 at 3.43 and 1 at 3.73 Å). The shortest K–Ag distance is 3.88 Å and K–V 3.88 Å.", "Formation energy: −1.118 eV per atom, from bcc K (space group Im-3m), fcc Ag (space group Fm-3m), bcc V (space group Im-3m) and orthorhombic S₈ (space group Fddd).", "Magnetism: no moments survive from a start with parallel spins.", "Band gap (r²SCAN): 1.54 eV, indirect, from a point near k = (0.49, 0, 0) to Γ. The least direct gap is 1.63 eV, at a point near k = (0.49, 0, 0). Here k is in the reciprocal axes of the conventional cell."]}, "run_times": {"this_calculation": ["r²SCAN single point, 2 runs (16 atoms): 15 s (20 k-points, spin-polarised) and 16 s (120 k-points) on 4 vCPUs (AMD EPYC).", "r²SCAN relaxation (16 atoms, 20 k-points, 5 steps): 13 s on 4 vCPUs (AMD EPYC).", "r²SCAN single point with band energies (16 atoms, 20 k-points, bands at 43 k-points): 7 s on 16 vCPUs (AMD EPYC).", "r²SCAN single point with band energies, 2 runs (16 atoms, 20 k-points): 13 s (bands at 23 k-points) and 19 s (bands at 26 k-points) on 4 vCPUs (AMD EPYC).", "Together these used 6.9 vCPU-minutes."]}}